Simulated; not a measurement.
{"formula": "Mn2CrSe6", "space_group": "C2/m", "property": "phonon spectrum", "method": {"name": "harmonic phonons by finite displacements in r²SCAN+rVV10", "program": "The DFT code for the forces and phonopy 4.13 for the interpolation, with our own scripts for the force constants and sums", "known_error": "In our tests on crystals that r²SCAN makes magnetic metals, the highest optical frequency at Γ, without any longitudinal shift, was typically 4% from the measured one and at worst 19% (12 crystals), but it gave a stable ferromagnet (hcp Co) a large imaginary mode in two programs."}, "notes": ["The force constants are from frozen waves at 6 distinct wavevectors, on a superlattice that is at least 7 Å across. The softest waves were calculated again with more k-points.", "The electrons are smeared by 0.15 eV, which weakens any anomaly that comes from the Fermi surface.", "The sums over the modes are given whether or not the crystal survives to each temperature, and leave out anharmonicity, thermal expansion, the electrons' part and the spins' part.", "The k-points can move a metal's low modes far: in our tests a denser mesh raised one by half in one metal, and made a large imaginary one real in another.", "An instability that the Fermi surface causes between the calculated wavevectors could be missed, as could a weak one to a uniform strain.", "The Debye temperature is that of a Debye spectrum with the same mean frequency, and can lie far from the usual one, which rests on the sound waves.", "Wavevectors q are in the reciprocal axes of the conventional cell.", "The remaining notes are on the crystal's structure and ground state.", "Without a U, r²SCAN+rVV10 can turn an insulating sulfide or selenide with moments into a metal, as r²SCAN did GaV₄S₈ in our tests, though most such metals had no gap in HSE06 either.", "r²SCAN+rVV10 can give a metal moments that are too large, or that the real one lacks, and can choose the wrong order."], "caution": "Some of these results are doubtful; see the notes after them.", "structure": {"cell": {"a": 15.509, "b": 3.52, "c": 7.261, "beta": 104.95}, "sites": [["Mn", "4i", 0.3341, 0, 0.6675], ["Cr", "2a", 0, 0, 0], ["Se", "4i", 0.1669, 0, 0.0946], ["Se", "4i", 0.168, 0, 0.5726], ["Se", "4i", 0.4981, 0, 0.7542]], "relaxed_in": "r²SCAN+rVV10", "starting_structure": "a calculated one from the Alexandria database"}, "values": {"has_imaginary_modes": false, "highest_frequency_cm-1": 292, "optical_frequencies_at_gamma_cm-1": [72, 79, 82, 86, 105, 113, 142, 142, 147, 150, 167, 168, 173, 173, 187, 214, 221, 222, 228, 232, 251, 264, 282, 290], "frequencies_at_zone_boundary_cm-1": {"q = (1, 0, 1/2)": [16, 21, 49, 70, 74, 80, 83, 115, 121, 142, 142, 147, 150, 163, 164, 170, 174, 178, 214, 222, 222, 227, 236, 251, 265, 282, 292], "q = (1, 0, 0)": [34, 34, 45, 46, 68, 69, 97, 104, 140, 142, 147, 148, 150, 153, 156, 175, 177, 177, 215, 223, 227, 231, 245, 246, 265, 286, 286], "q = (0, 0, 1/2)": [38, 38, 47, 48, 66, 72, 99, 100, 133, 142, 147, 148, 151, 153, 159, 174, 174, 177, 214, 222, 226, 234, 245, 246, 266, 286, 287], "q = (1/2, 1/2, 1/2)": [76, 87, 92, 100, 105, 110, 120, 126, 132, 145, 150, 150, 159, 160, 162, 170, 172, 175, 219, 223, 237, 237, 244, 249, 265, 277, 282], "q = (1/2, 1/2, 0)": [79, 87, 92, 98, 106, 108, 120, 130, 138, 145, 150, 151, 155, 158, 159, 169, 172, 177, 218, 226, 236, 237, 242, 249, 264, 278, 282]}, "dispersion_cm-1": {"(ζ, 0, 0)": {"ζ = 0": [0, 0, 0, 72, 79, 82, 86, 105, 113, 142, 142, 147, 149, 167, 168, 173, 173, 187, 214, 221, 222, 228, 232, 251, 264, 282, 290], "ζ = 1/2*": [14, 23, 39, 56, 66, 90, 91, 98, 128, 142, 145, 147, 149, 161, 164, 172, 175, 183, 215, 223, 226, 227, 236, 252, 263, 283, 289], "ζ = 1": [34, 34, 45, 46, 68, 69, 97, 104, 140, 142, 147, 148, 150, 153, 156, 175, 177, 177, 215, 223, 227, 231, 245, 246, 265, 286, 286]}, "(0, ζ, 0)": {"ζ = 0": [0, 0, 0, 72, 79, 82, 86, 105, 113, 142, 142, 147, 149, 167, 168, 173, 173, 187, 214, 221, 222, 228, 232, 251, 264, 282, 290], "ζ = 1/2*": [79, 86, 95, 96, 105, 112, 115, 133, 136, 146, 147, 154, 155, 157, 158, 169, 173, 176, 221, 226, 229, 242, 242, 252, 261, 279, 281], "ζ = 1": [34, 34, 45, 46, 68, 69, 97, 104, 140, 142, 147, 148, 150, 153, 156, 175, 177, 177, 215, 223, 227, 231, 245, 246, 265, 286, 286]}, "(0, 0, ζ)": {"ζ = 0": [0, 0, 0, 72, 79, 82, 86, 105, 113, 142, 142, 147, 149, 167, 168, 173, 173, 187, 214, 221, 222, 228, 232, 251, 264, 282, 290], "ζ = 1/4*": [17, 25, 38, 58, 67, 91, 92, 96, 125, 142, 145, 147, 149, 162, 165, 170, 175, 183, 214, 222, 227, 228, 236, 252, 264, 284, 289], "ζ = 1/2": [38, 38, 47, 48, 66, 72, 99, 100, 133, 142, 147, 148, 151, 153, 159, 174, 174, 177, 214, 222, 226, 234, 245, 246, 266, 286, 287]}}, "density_of_states": {"bin_width_cm-1": 20, "percent_of_modes": [0, 2, 3, 6, 8, 8, 6, 19, 14, 0, 1, 12, 8, 8, 3]}, "mean_frequency_cm-1": 166, "mean_frequency_by_element_cm-1": {"Mn": 214, "Cr": 196, "Se": 144}, "debye_temperature_of_the_mean_frequency_K": 318, "widest_gap_cm-1": 27, "branch_groups": [{"branches": 18, "range_cm-1": [0, 187], "kinetic_energy_percent": {"Se": 87}}, {"branches": 9, "range_cm-1": [214, 292], "kinetic_energy_percent": {"Mn": 50, "Se": 26, "Cr": 24}}], "zero_point_energy_meV_per_atom": 30.8, "vibrational_free_energy_meV_per_atom": {"50 K": 30, "100 K": 26, "200 K": 7, "298 K": -23, "600 K": -158, "1000 K": -397}, "vibrational_entropy_J_per_K_mol_atoms": {"50 K": 3.6, "100 K": 11.5, "200 K": 24.8, "298 K": 33.9, "600 K": 50.8, "1000 K": 63.4}, "isochoric_heat_capacity_J_per_K_mol_atoms": {"50 K": 7.1, "100 K": 15.8, "200 K": 21.9, "298 K": 23.5, "600 K": 24.6, "1000 K": 24.8}, "isochoric_specific_heat_at_298_K_J_per_g_K": 0.332, "mean_on_site_force_constant_N_per_m": {"Mn": 165, "Cr": 133, "Se": 111}, "rms_displacement_along_one_axis_at_298_K_Å": null, "rms_displacement_along_one_axis_at_0_K_Å": null, "rms_displacement_by_axis_at_298_K_Å": null}, "ground_state": {"method": "r²SCAN+rVV10", "program": "dft", "energy_above_hull_meV_per_atom": 7, "magnetic_order": "ferromagnetic"}, "notes_on_the_results": {"notes": ["No mode is imaginary at the wavevectors that were calculated. Between them the interpolation dips to 4i cm⁻¹ in a few modes, which is probably its own error.", "The zone's boundary is listed only where a wave doubles the cell. The softest mode there has 75% of its kinetic energy on Se and 17% on Mn.", "The displacements are unsettled and may be far off, and the sums at 50 to 200 K are less sure than the rest, since they rest on the longest waves, which the interpolation makes too soft.", "The forces are those of its calculated ferromagnetic order at 0 K.", "The dispersion's lines are in the reciprocal axes of the conventional cell, and run from Γ up to the wave that doubles the primitive cell. A point with * is interpolated, which is least sure for the lowest branches, and can make a real mode imaginary. On a superlattice under 10 Å across, a low mode with * can be off by half or more, as one was in our test of HfVGe. Here the interpolation may well make the lowest modes too soft."]}, "run_times": {"this_property": ["r²SCAN+rVV10 single point, 92 runs (spin-polarised): from 27 s (9 atoms, 288 k-points) to 4.3 min (18 atoms, 384 k-points) on 16 vCPUs (AMD EPYC), summing to 2.5 h.", "phonopy, phonon spectrum and thermal properties from given force constants (9 atoms): 2 s on 4 vCPUs (AMD EPYC).", "phonopy, phonon density of states from given force constants (9 atoms): 1 s on 4 vCPUs (AMD EPYC).", "phonopy, phonon dispersion from given force constants (9 atoms): 1 s on 4 vCPUs (AMD EPYC).", "Together these used 40 vCPU-hours."]}}